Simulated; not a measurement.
{"formula": "P", "space_group": "P2/m", "property": "band gap", "method": {"name": "HSE06, without phonons or spin–orbit coupling, but for the values that name the coupling", "program": "dft"}, "notes": ["HSE06's band edges were sought on its k-mesh, at points where the ground state's bands lie at or near their edges, and where its own levels pointed to a narrower gap. So a place that symmetry doesn't fix is usually taken from those bands, and is only rough.", "The change that spin–orbit coupling makes to the gap is from HSE06 made self-consistent with it.", "Coordinates of k are in the reciprocal axes of the conventional cell."], "structure": {"cell": {"a": 4.509, "b": 3.294, "c": 5.604, "beta": 103.94}, "sites": [["P", "2m", 0.0298, 0, 0.306], ["P", "2n", 0.3572, 0.5, 0.3055]], "relaxed_in": "r²SCAN+rVV10", "starting_structure": "a calculated one from the Alexandria database"}, "values": {"band_gap_eV": 0.53, "gap_type": "indirect", "valence_top_at": "near k = (0.08, 0.01, −0.2)", "conduction_bottom_at": "zone-boundary point k = (0, 0, 0.5)", "least_direct_gap_eV": 0.78, "least_direct_gap_at": "zone-boundary point k = (0, 0, 0.5)", "band_gap_with_spin_orbit_eV": 0.53, "least_direct_gap_with_spin_orbit_eV": 0.78}, "measured": ["Measured on P (black phosphorus (orthorhombic), Cmce): band gap 0.33 eV (4.4 K, scanning tunneling spectroscopy).", "Measured on P (black phosphorus, Cmce): band gap 0.3 eV (bulk).", "Measured on P (black phosphorus, orthorhombic, Cmce): band gap 0.34 eV (direct, approximate).", "Measured on P (orthorhombic layered black phosphorus, Cmce): band gap 0.3 eV (electrical measurements)."], "ground_state": {"method": "r²SCAN+rVV10", "program": "dft", "energy_above_hull_meV_per_atom": 14, "band_gap_eV": 0.11, "magnetic_order": "none"}, "notes_on_the_results": {"notes": ["The remaining notes are on the crystal's structure and ground state.", "The crystal lies 14 meV per atom above another structure of this formula, in space group P2/c."], "on_the_method": {"known_error": "In our tests on 27 semiconductors to which it gave under 1 eV, HSE06 missed the measured gap by 0.2 eV on average."}}, "run_times": {"this_property": ["HSE06 single point with band energies, 2 runs (4 atoms, 180 k-points): 11 s (bands at 5 k-points) and 13 s (bands at 3 k-points) on 16 vCPUs (AMD EPYC).", "r²SCAN+SOC single point with band energies (4 atoms, 150 k-points, with a search for the band edges over many further k-points): 5 s on 16 vCPUs (AMD EPYC).", "HSE06+SOC single point with band energies, 2 runs (4 atoms, 180 k-points): 37 s (bands at 3 k-points) and 42 s (bands at 5 k-points) on 16 vCPUs (AMD EPYC).", "r²SCAN single point, 2 runs (4 atoms): 6 s (120 k-points) and 7 s (480 k-points) on 4 vCPUs (AMD EPYC).", "r²SCAN single point with band energies, 3 runs (4 atoms, 280 k-points): from 6 s (bands at 26 k-points) to 10 s (bands at 397 k-points) on 4 vCPUs (AMD EPYC), summing to 22 s.", "Together these used 31 vCPU-minutes."]}}